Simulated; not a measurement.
{"material": "amorphous SiO₂/largely crystalline HfO₂ with an oxide layer of 75% C and 25% Lu", "family": "dipole layers between amorphous silica and largely crystalline hafnia", "design": {"dopant": "Lu", "codopant": "C", "share": 75}, "added_cations_1e14_per_cm2": {"C": 5.44, "Lu": 1.81}, "method": "Learned potentials made this structure. NEP89 quenched the two films, and PET-MAD relaxed them, and then, with every mass set to 25 u, melted the middle of the stack at 5000 K, held it at 3200 K for 4.5 ps, cooled it to 1400 K in 9 ps and then to 100 K, and relaxed it. r²SCAN at 500 eV (PAW, Γ point, dipole correction) then relaxed it for up to 12 steps, towards 0.12 eV/Å. Atoms tagged 0 stayed where the potentials put them, and those tagged 2 moved as one body. The undoped stacks' and crystalline oxides' values were calculated beforehand in the DFT code, with the same PAW files. A threshold shift is the vacuum step of a blank, which is the same stack with a layer of HfO₂, less this stack's. In trials with C alone, no chain of bonds joined the silica to the hafnia in 12 of 16 cells. The shift of such a cell is that of two separate faces with the oxide between them, and not of a bonded gate stack. About half of the carbon was free CO₂.", "check_against_measurements": "This method missed its check: for six elements, differences between mean shifts were 0.32 V off, where 0.25 was allowed and predicting no change gives 0.44. That supports a large change's direction, and not its size. The other quantities are unchecked. No measured shift was compared for C. No measured shift was compared for Lu.", "limits": "There is no silicon channel, gate metal or fixed charge, and the layer was put at the interface by hand. The potentials have no explicit long-range electrostatics. PET-MAD's energies favour large dipoles more than r²SCAN's do, so it probably exaggerates differences between layers. The slab's free faces can set its gap. The melt's height is fixed by an assumed volume for each oxide, which the added thickness mostly repeats.", "note": "This is one small glass. Its step scatters from glass to glass by 0.6 to 1.2 V, depending on the layer, so only the mean of many is a prediction. A state's shares are as the DFT code divides it among the atoms, and another division would give other shares.", "zero_of_the_shifts": "The blank only adds HfO₂ to HfO₂, which should shift nothing, yet its vacuum step lies 0.26 ± 0.05 V from that of the stack with no layer, for an unknown cause. So the zero of these shifts is unsure by about that much, and those from the blank were mostly more negative than the measured ones.", "threshold_shift_of_all_cells_V": {"mean": -0.466, "standard_error": 0.112, "cells": 119, "mean_from_the_stack_with_no_layer": -0.196}, "r2SCAN": {"vacuum_step_hafnia_less_silica_eV": -2.415, "slab_gap_eV": 3.79, "highest_filled_state_shares": {"Si": 0.0, "O": 0.93, "Hf": 0.02, "C": 0.04, "Lu": 0.0}, "lowest_empty_state_shares": {"Si": 0.0, "O": 0.39, "Hf": 0.61, "C": 0.0, "Lu": 0.0}, "threshold_shift_V": 0.11, "largest_force_left_eV_per_angstrom": 0.314, "dopants": {"C": {"effective_coordination_number": 2.25, "oxygen_bond_angstrom": 1.198, "share_of_its_oxygens_on_Si": 0.0, "share_of_its_oxygens_on_Hf": 0.29}, "Lu": {"effective_coordination_number": 5.3, "oxygen_bond_angstrom": 2.181, "share_of_its_oxygens_on_Si": 0.44, "share_of_its_oxygens_on_Hf": 0.33}}, "Si_O_Si_bridges": 45, "oxygens_on_one_Si": 6, "O_O_bonds": 0}, "structure_from_the_learned_potentials": {"cell_angstrom": [10.5, 10.5, 30.0], "elements": "Si O Si Si Si O O Si O O Si O O O O O Si O Si O O O O Si O Si Si O O O O Si O O O Si Si Si O O O Si Si Si Si O Si O O O O O O Si O O Si O O O O O O O O O Si O O Si O O Hf Hf O O O O Hf O Hf O O O O O O O Hf O O O O Hf Hf O O O Hf Hf O O Hf Hf O O O Hf O O O O O O O Hf Hf O Hf O O O O O O O O Hf O Hf O Hf Hf O O Hf O Hf O Hf O Hf Hf O O C O O O Lu C O O C O O O O C O O Lu O O C C O", "tags": "00010100000110000111010101100011010000111011011010101100001101001110101121222121112211121121222212212221221122112221221111221112121121122122111111111111111111111111111", "positions_angstrom": [[4.517, 4.554, 6.174], [3.075, 4.313, 6.868], [4.161, 9.939, 6.192], [7.08, 7.587, 12.162], [8.043, 7.101, 6.257], [4.119, 0.658, 10.25], [4.951, 3.144, 5.518], [3.866, 0.668, 8.672], [1.1, 3.578, 8.534], [8.564, 9.489, 8.623], [5.426, 1.963, 6.535], [9.474, 0.196, 10.744], [10.302, 2.028, 12.507], [9.339, 2.092, 8.263], [1.422, 2.11, 6.427], [8.844, 5.83, 5.661], [1.598, 0.598, 7.008], [3.951, 7.722, 14.123], [3.258, 0.718, 11.636], [7.681, 8.464, 10.912], [9.036, 8.365, 6.319], [3.159, 4.608, 13.631], [6.899, 2.22, 7.1], [9.311, 5.992, 13.642], [2.257, 0.732, 8.486], [4.966, 6.021, 11.037], [8.958, 9.219, 10.221], [7.51, 6.721, 7.755], [4.508, 1.939, 7.889], [8.569, 0.456, 6.366], [0.073, 7.022, 13.365], [0.397, 8.312, 12.269], [5.689, 4.797, 7.281], [10.068, 6.774, 17.092], [2.621, 10.382, 5.972], [6.006, 6.187, 8.054], [9.541, 4.578, 6.376], [8.461, 1.982, 6.881], [3.836, 9.994, 12.524], [5.444, 6.131, 9.526], [10.169, 8.222, 10.792], [9.264, 9.726, 7.156], [3.114, 3.806, 12.253], [9.331, 5.384, 16.744], [1.624, 3.633, 6.982], [1.649, 0.57, 11.366], [0.102, 0.546, 11.884], [5.227, 0.574, 5.72], [6.384, 6.141, 11.825], [0.638, 4.596, 6.117], [1.538, 3.952, 11.746], [5.017, 7.252, 7.333], [10.476, 9.77, 12.913], [4.39, 8.477, 12.74], [9.304, 4.631, 8.01], [4.519, 5.859, 5.183], [5.155, 7.275, 5.706], [0.322, 10.137, 7.2], [9.08, 5.428, 15.124], [4.153, 7.336, 11.54], [6.736, 7.377, 5.322], [8.039, 4.837, 17.524], [4.384, 8.617, 5.285], [4.37, 9.854, 7.831], [8.157, 7.025, 13.224], [9.771, 3.549, 10.462], [10.476, 3.548, 11.914], [8.979, 3.137, 5.86], [1.943, 8.064, 12.248], [10.008, 3.449, 8.895], [4.128, 4.639, 11.239], [9.663, 4.66, 12.773], [3.783, 2.947, 23.296], [2.245, 1.462, 20.629], [9.026, 1.536, 22.811], [3.785, 1.574, 24.771], [2.036, 4.065, 22.994], [8.704, 7.452, 19.116], [0.284, 2.95, 23.292], [9.406, 4.713, 19.96], [5.521, 1.6, 20.669], [0.154, 4.402, 17.182], [5.532, 1.536, 22.81], [3.781, 6.834, 24.742], [7.688, 0.46, 14.022], [7.283, 8.034, 21.178], [5.576, 2.894, 19.106], [2.038, 9.321, 22.982], [5.578, 6.649, 20.583], [7.205, 5.476, 20.901], [7.284, 4.395, 24.815], [0.309, 2.38, 20.97], [3.78, 4.392, 24.817], [0.287, 8.205, 23.263], [5.532, 5.543, 24.38], [9.032, 4.062, 23.0], [3.807, 5.503, 20.701], [3.79, 9.631, 24.801], [9.037, 0.28, 24.388], [1.425, 6.232, 17.551], [5.532, 4.062, 23.004], [0.286, 4.395, 24.809], [7.286, 8.201, 23.267], [2.097, 6.729, 20.666], [0.283, 6.834, 24.734], [5.529, 6.79, 22.788], [1.811, 10.396, 19.528], [9.022, 6.498, 20.728], [5.541, 9.319, 22.985], [2.036, 6.794, 22.784], [9.509, 10.235, 19.981], [2.229, 2.799, 19.096], [7.281, 1.577, 24.772], [0.288, 9.632, 24.801], [0.286, 1.576, 24.762], [8.879, 1.441, 20.674], [3.788, 8.202, 23.264], [7.281, 6.835, 24.743], [7.354, 4.14, 19.303], [3.757, 8.045, 21.005], [1.38, 5.238, 19.49], [0.51, 1.438, 17.336], [9.028, 6.791, 22.785], [7.29, 9.632, 24.806], [7.28, 2.791, 21.156], [3.361, 5.288, 17.558], [8.672, 2.075, 15.362], [2.035, 5.543, 24.373], [7.046, 0.337, 20.43], [7.281, 2.948, 23.298], [0.293, 7.532, 21.165], [3.913, 4.199, 19.156], [9.033, 5.542, 24.375], [2.201, 7.644, 18.85], [5.67, 8.172, 19.033], [5.539, 0.28, 24.389], [2.04, 1.538, 22.809], [0.243, 3.498, 19.022], [9.036, 9.32, 22.983], [2.039, 0.28, 24.386], [4.02, 0.272, 20.677], [7.931, 9.186, 19.575], [3.42, 9.351, 19.263], [6.324, 3.587, 13.834], [6.738, 2.015, 11.329], [5.946, 4.431, 14.513], [4.77, 0.009, 15.844], [6.017, 8.584, 12.84], [4.435, 0.252, 18.077], [4.194, 6.948, 16.15], [8.171, 1.268, 14.69], [3.487, 2.216, 12.262], [2.091, 6.72, 15.754], [6.832, 2.87, 10.557], [3.773, 8.906, 17.133], [9.788, 10.018, 16.904], [5.599, 5.298, 15.209], [6.129, 7.383, 16.956], [10.394, 0.472, 17.123], [7.054, 9.255, 17.695], [5.667, 5.374, 19.003], [2.236, 6.508, 13.675], [3.818, 2.803, 21.157], [8.888, 2.496, 18.981], [4.381, 10.136, 16.914], [6.288, 8.249, 17.822], [6.93, 3.727, 9.783]]}, "structure_after_r2SCAN": {"cell_angstrom": [10.5, 10.5, 30.0], "elements": "Si O Si Si Si O O Si O O Si O O O O O Si O Si O O O O Si O Si Si O O O O Si O O O Si Si Si O O O Si Si Si Si O Si O O O O O O Si O O Si O O O O O O O O O Si O O Si O O Hf Hf O O O O Hf O Hf O O O O O O O Hf O O O O Hf Hf O O O Hf Hf O O Hf Hf O O O Hf O O O O O O O Hf Hf O Hf O O O O O O O O Hf O Hf O Hf Hf O O Hf O Hf O Hf O Hf Hf O O C O O O Lu C O O C O O O O C O O Lu O O C C O", "tags": "00010100000110000111010101100011010000111011011010101100001101001110101121222121112211121121222212212221221122112221221111221112121121122122111111111111111111111111111", "positions_angstrom": [[4.517, 4.554, 6.174], [3.075, 4.313, 6.868], [4.161, 9.939, 6.192], [7.161, 7.761, 12.215], [8.043, 7.101, 6.257], [4.156, 0.776, 10.24], [4.951, 3.144, 5.518], [3.866, 0.668, 8.672], [1.1, 3.578, 8.534], [8.564, 9.489, 8.623], [5.426, 1.963, 6.535], [9.553, 0.296, 10.699], [10.293, 2.118, 12.53], [9.339, 2.092, 8.263], [1.422, 2.11, 6.427], [8.844, 5.83, 5.661], [1.598, 0.598, 7.008], [4.149, 7.888, 13.924], [3.316, 0.963, 11.625], [7.865, 8.514, 10.955], [9.036, 8.365, 6.319], [3.054, 4.76, 13.734], [6.899, 2.22, 7.1], [9.428, 6.158, 13.574], [2.257, 0.732, 8.486], [4.997, 6.301, 11.027], [9.065, 9.304, 10.188], [7.51, 6.721, 7.755], [4.508, 1.939, 7.889], [8.569, 0.456, 6.366], [0.182, 7.111, 13.126], [0.581, 8.418, 12.107], [5.689, 4.797, 7.281], [10.32, 7.643, 16.888], [2.621, 10.382, 5.972], [6.006, 6.187, 8.054], [9.541, 4.578, 6.376], [8.461, 1.982, 6.881], [3.909, 10.263, 12.547], [5.564, 6.069, 9.561], [10.362, 8.363, 10.633], [9.264, 9.726, 7.156], [3.062, 4.052, 12.298], [9.667, 6.184, 16.703], [1.624, 3.633, 6.982], [1.712, 0.798, 11.365], [0.161, 0.67, 11.856], [5.227, 0.574, 5.72], [6.352, 6.361, 11.932], [0.638, 4.596, 6.117], [1.492, 4.083, 11.782], [5.017, 7.252, 7.333], [10.616, 9.836, 12.808], [4.544, 8.764, 12.594], [9.304, 4.631, 8.01], [4.519, 5.859, 5.183], [5.155, 7.275, 5.706], [0.322, 10.137, 7.2], [9.503, 5.792, 15.128], [4.407, 7.807, 11.242], [6.736, 7.377, 5.322], [8.368, 5.764, 17.542], [4.384, 8.617, 5.285], [4.37, 9.854, 7.831], [8.201, 7.15, 13.3], [9.762, 3.588, 10.461], [10.443, 3.64, 11.927], [8.979, 3.137, 5.86], [2.126, 8.163, 12.178], [10.008, 3.449, 8.895], [3.979, 5.081, 11.376], [9.601, 4.751, 12.781], [4.159, 3.959, 23.312], [2.632, 2.459, 20.633], [9.402, 2.548, 22.827], [4.161, 2.587, 24.787], [2.411, 5.077, 23.01], [9.175, 8.518, 19.105], [0.66, 3.963, 23.308], [9.756, 5.767, 19.98], [5.9, 2.632, 20.694], [0.52, 5.345, 17.29], [5.907, 2.549, 22.826], [4.156, 7.847, 24.758], [7.91, 0.33, 14.412], [7.663, 9.064, 21.154], [5.924, 3.905, 19.132], [2.414, 10.334, 22.998], [5.933, 7.69, 20.56], [7.558, 6.524, 20.896], [7.659, 5.408, 24.831], [0.678, 3.366, 21.0], [4.156, 5.405, 24.832], [0.662, 9.217, 23.278], [5.907, 6.555, 24.396], [9.408, 5.074, 23.016], [4.18, 6.537, 20.734], [4.165, 10.643, 24.816], [9.412, 1.293, 24.404], [1.662, 7.232, 17.575], [5.907, 5.075, 23.02], [0.661, 5.407, 24.825], [7.662, 9.214, 23.283], [2.452, 7.749, 20.684], [0.658, 7.847, 24.75], [5.905, 7.802, 22.804], [2.126, 11.404, 19.545], [9.38, 7.556, 20.736], [5.916, 10.332, 23.001], [2.411, 7.807, 22.8], [9.838, 11.253, 19.92], [2.607, 3.803, 19.143], [7.656, 2.589, 24.788], [0.663, 10.645, 24.816], [0.661, 2.588, 24.778], [9.228, 2.422, 20.691], [4.163, 9.215, 23.28], [7.656, 7.847, 24.759], [7.711, 5.151, 19.339], [4.116, 9.083, 20.961], [1.744, 6.234, 19.554], [0.821, 2.523, 17.48], [9.403, 7.804, 22.801], [7.666, 10.644, 24.822], [7.648, 3.812, 21.185], [3.66, 6.302, 17.636], [8.408, 2.13, 15.799], [2.411, 6.555, 24.389], [7.4, 1.349, 20.413], [7.656, 3.961, 23.313], [0.658, 8.557, 21.21], [4.257, 5.223, 19.204], [9.409, 6.555, 24.391], [2.406, 8.669, 18.888], [6.074, 9.201, 18.953], [5.914, 1.293, 24.405], [2.415, 2.551, 22.825], [0.602, 4.503, 19.122], [9.411, 10.332, 22.999], [2.414, 1.293, 24.402], [4.423, 1.31, 20.466], [8.261, 10.197, 19.505], [3.69, 10.331, 19.158], [6.198, 3.912, 14.018], [6.844, 1.561, 11.736], [5.911, 4.808, 14.677], [4.955, 0.477, 15.576], [6.171, 8.884, 12.812], [4.579, 1.097, 17.728], [4.479, 7.704, 16.062], [8.145, 1.226, 15.108], [3.562, 2.491, 12.182], [2.351, 7.433, 15.751], [6.745, 2.402, 10.942], [3.931, 9.63, 17.076], [10.613, 10.868, 17.021], [5.659, 5.715, 15.372], [6.385, 8.385, 16.849], [10.96, 1.436, 17.275], [7.472, 10.194, 17.566], [6.009, 6.4, 19.01], [2.332, 6.748, 13.772], [4.192, 3.807, 21.197], [9.238, 3.524, 19.049], [4.537, 10.802, 16.687], [6.647, 9.231, 17.708], [6.646, 3.248, 10.154]]}, "run_times": ["melt and quench of 2 cells with the learned potential PET-MAD, 64 runs (167 atoms): 2,391 to 5,762 s each on 4 vCPUs (AMD EPYC, Intel Xeon).", "r²SCAN relaxation, 122 runs (167 atoms): 195 to 1,183 s each on 16 vCPUs (AMD EPYC, Intel Xeon).", "HSE06 single point, 4 runs (167 atoms): 502 to 599 s each on 16 vCPUs (AMD EPYC).", "r²SCAN relaxation (167 atoms): 534 s on 16 vCPUs (AMD EPYC)."]}